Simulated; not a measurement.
{"formula": "RhTaO4", "space_group": "P2/c", "property": "electric field gradients and quadrupole couplings", "method": {"name": "r²SCAN", "program": "dft", "known_error": "In our tests on 74 crystals, 83 quadrupole couplings of various elements lay typically 10% from the measured ones, and within 25% four times in five, though small ones can be far off."}, "notes": ["The gradients are for atoms at rest. Vzz is the tensor's principal value of largest size. A coupling is the size of eQVzz/h, for the isotope's tabulated quadrupole moment Q (Stone, IAEA, INDC(NDS)-0833, 2021). A site's number counts its element's sites in the structure's order.", "Spin–orbit coupling is left out, which can move the gradients at and beside Ta. In our tests it moved some heavy elements' by next to nothing, and Bi's in Bi₂Se₃ by over half."], "caution": "The crystal's structure or ground state is in some doubt; see the notes after the results.", "structure": {"cell": {"a": 4.543, "b": 5.688, "c": 5.122, "beta": 90.3}, "sites": [["Rh", "2e", 0, 0.1445, 0.25], ["Ta", "2f", 0.5, 0.6653, 0.25], ["O", "4g", 0.2339, 0.1166, 0.9145], ["O", "4g", 0.2741, 0.3896, 0.4244]], "relaxed_in": "r²SCAN", "starting_structure": "a calculated one from the Open Quantum Materials Database"}, "values": {"sites": {"Rh": {"Vzz_1e21_V_per_m2": 1.25, "asymmetry": 0.52}, "Ta": {"Vzz_1e21_V_per_m2": 11.1, "asymmetry": 0.74, "isotope": "181Ta", "quadrupole_coupling_size_MHz": 850, "highest_NQR_line_MHz": 172}, "O1": {"Vzz_1e21_V_per_m2": -8.04, "asymmetry": 0.36, "Vzz_axis": "at 81° to its shortest bond (to Ta)", "isotope": "17O", "quadrupole_coupling_size_MHz": 4.98, "highest_NQR_line_MHz": 1.46}, "O2": {"Vzz_1e21_V_per_m2": 6.82, "asymmetry": 0.53, "Vzz_axis": "towards a neighbouring Rh", "isotope": "17O", "quadrupole_coupling_size_MHz": 4.22, "highest_NQR_line_MHz": 1.21}}}, "ground_state": {"method": "r²SCAN", "program": "dft", "energy_above_hull_meV_per_atom": 35, "magnetic_order": "none"}, "notes_on_the_results": {"notes": ["By Löwdin's projections, O1's p orbital along the axis of Vzz holds 1.76 electrons, and the two across it 1.58 each on average; O2's p orbital along the axis of Vzz holds 1.55 electrons, and the two across it 1.70 each on average. These counts move charge from anions to cations, so they compare only between sites with like neighbours, and to about 0.03 electron. In our tests an imbalance of under 0.2 electron followed the gradient poorly.", "The remaining notes are on the crystal's structure and ground state.", "The crystal lies 35 meV per atom above another structure of this formula, one from our own calculations in space group P-42_1m.", "In our tests on compounds of Rh, Ir, Pd, Pt or Au with oxygen or a halogen, so narrow a gap in r²SCAN was typically 45 to 65% narrower than HSE06's, which may itself be too wide."]}, "run_times": {"this_property": ["r²SCAN single point with electric field gradients (12 atoms, 300 k-points): 22 s on 4 vCPUs (Intel Xeon).", "r²SCAN single point (12 atoms, 300 k-points): 33 s on 4 vCPUs (Intel Xeon).", "Together these used 3.7 vCPU-minutes."]}}